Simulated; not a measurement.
{"material": "amorphous Pr₀.₈Zr₀.₂O₁.₆ on 4H-SiC", "family": "amorphous insulators on GaN and silicon carbide", "design": {"channel": "4H-SiC", "host": "Pr", "guest": "Zr", "share": 0.2, "nitrogen": 0}, "what": "one periodic stack of partly crystallised Pr₀.₈Zr₀.₂O₁.₆ and 4H-SiC(0001), with two interfaces", "formula": "Pr28Zr7C120H24O68Si120", "method": "Quenched from the melt with the learned potential PET-MAD, and partly relaxed in r²SCAN (our DFT code) with the channel's inner planes held. The barriers use this stack's line-up, HSE06 edges for the channel, and dielectric-dependent PBE0 edges for the vibrating glass. The channel is two mirrored halves, whose backs are capped with hydrogen and face each other across a gap.", "check_against_measurements": {"summary": "Barriers for holes were compared with 18 photoemission values from three groups, mostly of simple oxides on GaN. A change of insulator within one group's values was 0.63 eV off, against 1.03 eV for predicting no change, but among the metal oxides alone it was hardly better than predicting no change. Barriers for electrons failed the same check (1.6 eV off, no better than no change), and oxynitrides, the interface's own dipole and the other properties are unchecked.", "properties": {"barrier for holes": {"bar": "missed, with an error in a change of 0.63 eV, where 0.5 was allowed and predicting no change gives 1.03", "least_change_taken_as_resolved": "0.65 eV"}}, "failed": {"barrier for electrons": "an error in a change of 1.63 eV, against a bar of 0.50 and 1.60 for predicting no change"}}, "known_limit": "Against 12 measured cases on GaN and SiC, ten of this method's conduction edges were within about 0.8 eV, as often high as low. MgO's was about 3 eV too low, and that of an oxide of Al and Ti 1.5 eV too high. So a change in the barrier for electrons between insulators was no better than predicting none. Where our DFT code holds a lanthanide's 4f shell in the core, it uses pslibrary's PAW files with an added f projector. That projector was set by agreement with VASP, so a repeat in VASP isn't wholly independent.", "caveats": ["The learned potential treated Pr as La. DFT has Pr with its 4f shell in the core, so the edges leave out any 4f levels.", "By our own rule, a cell is partly crystallised if its cations' strongest Bragg peak is over half a perfect crystal's. Glassy ones have 0.15 to 0.4 of it, and some lie between.", "The hybrid's gaps of these glasses can miss those of real films by about 2 eV either way. Silica's is 9.9 eV against a measured 8.9 (Afanas'ev and Stesmans, 2000), and MgO's barriers on GaN are 2.3 eV for holes and 0.1 for electrons, against a measured 1.2 and 2.8 (Supardan and colleagues, 2019)."], "caution": "Some of these results are doubtful; see the notes after them.", "quench_ps": 13.8, "partly_crystallised": true, "strongest_bragg_peak_of_the_cations": 0.525, "barriers_ev": {"electrons": 0.27, "holes": 1.767}, "r2scan_gap_at_one_k_point_ev": 1.452, "largest_force_left_ev_angstrom": 0.341, "structure_from_learned_potential": {"lattice_angstrom": [[9.228, 5.328, 0.0], [-9.228, 5.328, 0.0], [0.0, 0.0, 45.884]], "sites_fractional": [["Si", 0.001, 0.5038, 0.599], ["Si", 0.1659, 0.8354, 0.598], ["Si", 0.9966, 0.0013, 0.5986], ["Si", 0.1656, 0.3332, 0.5976], ["Si", 0.3355, 0.6648, 0.5975], ["Si", 0.3357, 0.1722, 0.5981], ["Si", 0.501, 0.5006, 0.5937], ["Si", 0.662, 0.8349, 0.5958], ["Si", 0.4956, 0.9977, 0.5976], ["Si", 0.6694, 0.335, 0.5982], ["Si", 0.8303, 0.6665, 0.5993], ["Si", 0.8295, 0.1662, 0.599], ["C", 0.168, 0.6679, 0.5844], ["C", 0.3315, 0.0025, 0.5839], ["C", 0.1657, 0.1667, 0.5841], ["C", 0.3319, 0.4982, 0.5827], ["C", 0.4959, 0.8328, 0.5826], ["C", 0.5032, 0.334, 0.5832], ["C", 0.6677, 0.6689, 0.5832], ["C", 0.832, 0.0019, 0.5837], ["C", 0.6645, 0.1664, 0.5842], ["C", 0.8341, 0.5024, 0.5844], ["C", 0.9969, 0.8333, 0.5848], ["C", 0.9983, 0.3346, 0.5849], ["Si", 0.1668, 0.6668, 0.543], ["Si", 0.3329, 0.0004, 0.5428], ["Si", 0.1662, 0.1662, 0.5429], ["Si", 0.3331, 0.4996, 0.5419], ["Si", 0.4988, 0.8334, 0.5421], ["Si", 0.5006, 0.3333, 0.5422], ["Si", 0.6672, 0.6668, 0.5421], ["Si", 0.8335, 0.0009, 0.5427], ["Si", 0.6664, 0.1666, 0.5429], ["Si", 0.8338, 0.5006, 0.543], ["Si", 0.9992, 0.8332, 0.5432], ["Si", 0.9994, 0.3335, 0.5432], ["C", 0.1667, 0.5, 0.5288], ["C", 0.3333, 0.8333, 0.5288], ["C", 0.1667, 1.0, 0.5288], ["C", 0.3333, 0.3333, 0.5288], ["C", 0.5, 0.6667, 0.5288], ["C", 0.5, 0.1667, 0.5288], ["C", 0.6667, 0.5, 0.5288], ["C", 0.8333, 0.8333, 0.5288], ["C", 0.6667, 1.0, 0.5288], ["C", 0.8333, 0.3333, 0.5288], ["C", 0.0, 0.6667, 0.5288], ["C", 0.0, 0.1667, 0.5288], ["Si", 0.1667, 0.5, 0.4875], ["Si", 0.3333, 0.8333, 0.4875], ["Si", 0.1667, 1.0, 0.4875], ["Si", 0.3333, 0.3333, 0.4875], ["Si", 0.5, 0.6667, 0.4875], ["Si", 0.5, 0.1667, 0.4875], ["Si", 0.6667, 0.5, 0.4875], ["Si", 0.8333, 0.8333, 0.4875], ["Si", 0.6667, 1.0, 0.4875], ["Si", 0.8333, 0.3333, 0.4875], ["Si", 0.0, 0.6667, 0.4875], ["Si", 0.0, 0.1667, 0.4875], ["C", 0.1667, 0.6667, 0.4738], ["C", 0.3333, 0.0, 0.4738], ["C", 0.1667, 0.1667, 0.4738], ["C", 0.3333, 0.5, 0.4738], ["C", 0.5, 0.8333, 0.4738], ["C", 0.5, 0.3333, 0.4738], ["C", 0.6667, 0.6667, 0.4738], ["C", 0.8333, 0.0, 0.4738], ["C", 0.6667, 0.1667, 0.4738], ["C", 0.8333, 0.5, 0.4738], ["C", 0.0, 0.8333, 0.4738], ["C", 0.0, 0.3333, 0.4738], ["Si", 0.1667, 0.6667, 0.4326], ["Si", 0.3333, 0.0, 0.4326], ["Si", 0.1667, 0.1667, 0.4326], ["Si", 0.3333, 0.5, 0.4326], ["Si", 0.5, 0.8333, 0.4326], ["Si", 0.5, 0.3333, 0.4326], ["Si", 0.6667, 0.6667, 0.4326], ["Si", 0.8333, 0.0, 0.4326], ["Si", 0.6667, 0.1667, 0.4326], ["Si", 0.8333, 0.5, 0.4326], ["Si", 0.0, 0.8333, 0.4326], ["Si", 0.0, 0.3333, 0.4326], ["C", 1.0, 0.5, 0.419], ["C", 0.1667, 0.8333, 0.419], ["C", 0.0, 0.0, 0.419], ["C", 0.1667, 0.3333, 0.419], ["C", 0.3333, 0.6667, 0.419], ["C", 0.3333, 0.1667, 0.419], ["C", 0.5, 0.5, 0.419], ["C", 0.6667, 0.8333, 0.419], ["C", 0.5, 1.0, 0.419], ["C", 0.6667, 0.3333, 0.419], ["C", 0.8333, 0.6667, 0.419], ["C", 0.8333, 0.1667, 0.419], ["Si", 1.0, 0.5, 0.3778], ["Si", 0.1667, 0.8333, 0.3778], ["Si", 0.0, 0.0, 0.3778], ["Si", 0.1667, 0.3333, 0.3778], ["Si", 0.3333, 0.6667, 0.3778], ["Si", 0.3333, 0.1667, 0.3778], ["Si", 0.5, 0.5, 0.3778], ["Si", 0.6667, 0.8333, 0.3778], ["Si", 0.5, 1.0, 0.3778], ["Si", 0.6667, 0.3333, 0.3778], ["Si", 0.8333, 0.6667, 0.3778], ["Si", 0.8333, 0.1667, 0.3778], ["C", 0.1667, 0.6667, 0.364], ["C", 0.3333, 0.0, 0.364], ["C", 0.1667, 0.1667, 0.364], ["C", 0.3333, 0.5, 0.364], ["C", 0.5, 0.8333, 0.364], ["C", 0.5, 0.3333, 0.364], ["C", 0.6667, 0.6667, 0.364], ["C", 0.8333, 0.0, 0.364], ["C", 0.6667, 0.1667, 0.364], ["C", 0.8333, 0.5, 0.364], ["C", 0.0, 0.8333, 0.364], ["C", 0.0, 0.3333, 0.364], ["H", 0.1667, 0.6667, 0.3407], ["H", 0.3333, 0.0, 0.3407], ["H", 0.1667, 0.1667, 0.3407], ["H", 0.3333, 0.5, 0.3407], ["H", 0.5, 0.8333, 0.3407], ["H", 0.5, 0.3333, 0.3407], ["H", 0.6667, 0.6667, 0.3407], ["H", 0.8333, 0.0, 0.3407], ["H", 0.6667, 0.1667, 0.3407], ["H", 0.8333, 0.5, 0.3407], ["H", 0.0, 0.8333, 0.3407], ["H", 0.0, 0.3333, 0.3407], ["Si", 0.0026, 0.5007, 0.0051], ["Si", 0.1698, 0.8326, 0.9989], ["Si", 0.0014, 0.9995, 1.0], ["Si", 0.1625, 0.3309, 0.0008], ["Si", 0.3328, 0.6628, 0.9983], ["Si", 0.3344, 0.1675, 0.9985], ["Si", 0.5002, 0.5011, 0.9994], ["Si", 0.6684, 0.837, 0.9973], ["Si", 0.5018, 0.0052, 0.9987], ["Si", 0.6663, 0.3347, 0.0012], ["Si", 0.839, 0.6654, 0.9984], ["Si", 0.8339, 0.1741, 0.9998], ["C", 0.1706, 0.6685, 0.0141], ["C", 0.3344, 0.0013, 0.0131], ["C", 0.168, 0.1661, 0.0135], ["C", 0.3325, 0.4986, 0.0136], ["C", 0.5003, 0.8345, 0.0118], ["C", 0.4994, 0.334, 0.0136], ["C", 0.6707, 0.6698, 0.0119], ["C", 0.8338, 0.0036, 0.0124], ["C", 0.6665, 0.1683, 0.0141], ["C", 0.8331, 0.4999, 0.0147], ["C", 0.0021, 0.8324, 0.0132], ["C", 0.9995, 0.3326, 0.0157], ["Si", 0.1677, 0.6671, 0.0551], ["Si", 0.3334, 0.0003, 0.0543], ["Si", 0.1673, 0.1664, 0.0546], ["Si", 0.3334, 0.5, 0.0546], ["Si", 0.5001, 0.8335, 0.0538], ["Si", 0.4993, 0.3332, 0.0547], ["Si", 0.6677, 0.6678, 0.0539], ["Si", 0.833, 0.0003, 0.0542], ["Si", 0.6663, 0.1664, 0.055], ["Si", 0.8334, 0.5003, 0.0555], ["Si", 0.0002, 0.8331, 0.0544], ["Si", 0.9998, 0.3331, 0.0559], ["C", 0.1667, 0.5, 0.0685], ["C", 0.3333, 0.8333, 0.0685], ["C", 0.1667, 1.0, 0.0685], ["C", 0.3333, 0.3333, 0.0685], ["C", 0.5, 0.6667, 0.0685], ["C", 0.5, 0.1667, 0.0685], ["C", 0.6667, 0.5, 0.0685], ["C", 0.8333, 0.8333, 0.0685], ["C", 0.6667, 1.0, 0.0685], ["C", 0.8333, 0.3333, 0.0685], ["C", 0.0, 0.6667, 0.0685], ["C", 0.0, 0.1667, 0.0685], ["Si", 0.1667, 0.5, 0.1097], ["Si", 0.3333, 0.8333, 0.1097], ["Si", 0.1667, 1.0, 0.1097], ["Si", 0.3333, 0.3333, 0.1097], ["Si", 0.5, 0.6667, 0.1097], ["Si", 0.5, 0.1667, 0.1097], ["Si", 0.6667, 0.5, 0.1097], ["Si", 0.8333, 0.8333, 0.1097], ["Si", 0.6667, 1.0, 0.1097], ["Si", 0.8333, 0.3333, 0.1097], ["Si", 0.0, 0.6667, 0.1097], ["Si", 0.0, 0.1667, 0.1097], ["C", 0.1667, 0.6667, 0.1235], ["C", 0.3333, 0.0, 0.1235], ["C", 0.1667, 0.1667, 0.1235], ["C", 0.3333, 0.5, 0.1235], ["C", 0.5, 0.8333, 0.1235], ["C", 0.5, 0.3333, 0.1235], ["C", 0.6667, 0.6667, 0.1235], ["C", 0.8333, 0.0, 0.1235], ["C", 0.6667, 0.1667, 0.1235], ["C", 0.8333, 0.5, 0.1235], ["C", 0.0, 0.8333, 0.1235], ["C", 0.0, 0.3333, 0.1235], ["Si", 0.1667, 0.6667, 0.1646], ["Si", 0.3333, 0.0, 0.1646], ["Si", 0.1667, 0.1667, 0.1646], ["Si", 0.3333, 0.5, 0.1646], ["Si", 0.5, 0.8333, 0.1646], ["Si", 0.5, 0.3333, 0.1646], ["Si", 0.6667, 0.6667, 0.1646], ["Si", 0.8333, 0.0, 0.1646], ["Si", 0.6667, 0.1667, 0.1646], ["Si", 0.8333, 0.5, 0.1646], ["Si", 0.0, 0.8333, 0.1646], ["Si", 0.0, 0.3333, 0.1646], ["C", 1.0, 0.5, 0.1782], ["C", 0.1667, 0.8333, 0.1782], ["C", 0.0, 0.0, 0.1782], ["C", 0.1667, 0.3333, 0.1782], ["C", 0.3333, 0.6667, 0.1782], ["C", 0.3333, 0.1667, 0.1782], ["C", 0.5, 0.5, 0.1782], ["C", 0.6667, 0.8333, 0.1782], ["C", 0.5, 1.0, 0.1782], ["C", 0.6667, 0.3333, 0.1782], ["C", 0.8333, 0.6667, 0.1782], ["C", 0.8333, 0.1667, 0.1782], ["Si", 1.0, 0.5, 0.2195], ["Si", 0.1667, 0.8333, 0.2195], ["Si", 0.0, 0.0, 0.2195], ["Si", 0.1667, 0.3333, 0.2195], ["Si", 0.3333, 0.6667, 0.2195], ["Si", 0.3333, 0.1667, 0.2195], ["Si", 0.5, 0.5, 0.2195], ["Si", 0.6667, 0.8333, 0.2195], ["Si", 0.5, 1.0, 0.2195], ["Si", 0.6667, 0.3333, 0.2195], ["Si", 0.8333, 0.6667, 0.2195], ["Si", 0.8333, 0.1667, 0.2195], ["C", 0.1667, 0.6667, 0.2332], ["C", 0.3333, 0.0, 0.2332], ["C", 0.1667, 0.1667, 0.2332], ["C", 0.3333, 0.5, 0.2332], ["C", 0.5, 0.8333, 0.2332], ["C", 0.5, 0.3333, 0.2332], ["C", 0.6667, 0.6667, 0.2332], ["C", 0.8333, 0.0, 0.2332], ["C", 0.6667, 0.1667, 0.2332], ["C", 0.8333, 0.5, 0.2332], ["C", 0.0, 0.8333, 0.2332], ["C", 0.0, 0.3333, 0.2332], ["H", 0.1667, 0.6667, 0.2566], ["H", 0.3333, 0.0, 0.2566], ["H", 0.1667, 0.1667, 0.2566], ["H", 0.3333, 0.5, 0.2566], ["H", 0.5, 0.8333, 0.2566], ["H", 0.5, 0.3333, 0.2566], ["H", 0.6667, 0.6667, 0.2566], ["H", 0.8333, 0.0, 0.2566], ["H", 0.6667, 0.1667, 0.2566], ["H", 0.8333, 0.5, 0.2566], ["H", 0.0, 0.8333, 0.2566], ["H", 0.0, 0.3333, 0.2566], ["O", 0.9872, 0.6629, 0.691], ["Pr", 0.6186, 0.3788, 0.8673], ["Pr", 0.1836, 0.2466, 0.8579], ["O", 0.5096, 0.0259, 0.9631], ["O", 0.2389, 0.7261, 0.7393], ["O", 0.6473, 0.8268, 0.6304], ["Pr", 0.2583, 0.6834, 0.7938], ["O", 0.3452, 0.9547, 0.6913], ["O", 0.2445, 0.5106, 0.8312], ["Zr", 0.528, 0.211, 0.9341], ["O", 0.1833, 0.0248, 0.8517], ["O", 0.0008, 0.5168, 0.6349], ["O", 0.6791, 0.3415, 0.634], ["O", 0.1325, 0.1778, 0.9067], ["Pr", 0.0262, 0.2895, 0.7943], ["O", 0.4901, 0.3485, 0.9122], ["O", 0.7715, 0.066, 0.7884], ["Zr", 0.8386, 0.5074, 0.6643], ["Pr", 0.5814, 0.1359, 0.7878], ["O", 0.9842, 0.9754, 0.6956], ["Pr", 0.0067, 0.2476, 0.6714], ["O", 0.6182, 0.3671, 0.7901], ["Pr", 0.0979, 0.5618, 0.8636], ["O", 0.6717, 0.3404, 0.9656], ["O", 0.5384, 0.9593, 0.7412], ["O", 0.0801, 0.4507, 0.9084], ["O", 0.4286, 0.4059, 0.8492], ["O", 0.9165, 0.8345, 0.7872], ["Pr", 0.4429, 0.4574, 0.7965], ["Zr", 0.3419, 0.9505, 0.7354], ["O", 0.8635, 0.5218, 0.8512], ["O", 0.2049, 0.219, 0.7995], ["O", 0.9913, 0.0036, 0.6342], ["O", 0.2561, 0.4683, 0.7636], ["O", 0.4981, 0.4661, 0.7437], ["O", 0.7125, 0.286, 0.9083], ["O", 0.7535, 0.0479, 0.6932], ["O", 0.326, 0.6515, 0.9631], ["O", 0.3485, 0.194, 0.6332], ["O", 0.5169, 0.107, 0.8442], ["Pr", 0.8515, 0.5748, 0.7994], ["Pr", 0.8945, 0.0716, 0.9301], ["O", 0.1754, 0.8243, 0.9639], ["Pr", 0.143, 0.9556, 0.9285], ["O", 0.1914, 0.4967, 0.6928], ["Pr", 0.6838, 0.6586, 0.9303], ["Pr", 0.6166, 0.1406, 0.6683], ["O", 0.7361, 0.8913, 0.8395], ["O", 0.6515, 0.4168, 0.6917], ["O", 0.6795, 0.9697, 0.902], ["O", 0.1169, 0.7558, 0.8238], ["Pr", 0.2963, 0.4112, 0.9301], ["O", 0.8234, 0.1645, 0.6345], ["Pr", 0.2278, 0.7085, 0.6673], ["Pr", 0.9301, 0.8092, 0.7322], ["O", 0.4975, 0.5014, 0.9643], ["Pr", 0.1853, 0.026, 0.666], ["O", 0.8406, 0.2032, 0.9647], ["Pr", 0.4535, 0.8348, 0.9283], ["Pr", 0.9194, 0.7838, 0.863], ["O", 0.8314, 0.5603, 0.7465], ["Pr", 0.7674, 0.8438, 0.6685], ["Zr", 0.767, 0.071, 0.7367], ["Pr", 0.1624, 0.9784, 0.7994], ["O", 0.0024, 0.9952, 0.9647], ["O", 0.1664, 0.8386, 0.6334], ["O", 0.9893, 0.2201, 0.7396], ["O", 0.9633, 0.2437, 0.8459], ["O", 0.8496, 0.6466, 0.9633], ["O", 0.4491, 0.1812, 0.7419], ["O", 0.6741, 0.6405, 0.8151], ["Pr", 0.5118, 0.6642, 0.8578], ["O", 0.3401, 0.6469, 0.6327], ["O", 0.3932, 0.0291, 0.906], ["Zr", 0.3193, 0.9453, 0.8652], ["O", 0.4882, 0.9903, 0.6328], ["O", 0.6711, 0.8451, 0.9613], ["O", 0.1729, 0.339, 0.633], ["O", 0.4624, 0.6378, 0.9074], ["Zr", 0.6325, 0.3843, 0.7353], ["Pr", 0.725, 0.0848, 0.8597], ["O", 0.1244, 0.7876, 0.8872], ["O", 0.8694, 0.3554, 0.6852], ["O", 0.3736, 0.7924, 0.8632], ["O", 0.907, 0.8652, 0.9085], ["O", 0.1633, 0.9799, 0.7453], ["O", 0.2535, 0.2604, 0.6886], ["O", 0.5072, 0.7246, 0.7888], ["O", 0.0119, 0.4921, 0.784], ["O", 0.542, 0.6664, 0.6898], ["Pr", 0.3985, 0.4641, 0.6606], ["O", 0.3421, 0.1691, 0.9626], ["Zr", 0.7261, 0.8427, 0.7952], ["Pr", 0.9161, 0.4378, 0.9403], ["Pr", 0.0144, 0.4795, 0.7295], ["O", 0.6931, 0.6192, 0.8802], ["O", 0.8167, 0.6575, 0.6353], ["O", 0.1351, 0.3203, 0.9662], ["Pr", 0.2411, 0.2527, 0.7371], ["Pr", 0.4591, 0.6793, 0.7342], ["O", 0.7405, 0.2548, 0.7441], ["O", 0.7383, 0.8611, 0.7464], ["O", 0.35, 0.9438, 0.7844]]}, "structure_after_r2scan": {"lattice_angstrom": [[9.228, 5.328, 0.0], [-9.228, 5.328, 0.0], [0.0, 0.0, 45.884]], "sites_fractional": [["Si", 0.0001, 0.504, 0.5979], ["Si", 0.1656, 0.8351, 0.5981], ["Si", 0.9975, 0.0003, 0.5987], ["Si", 0.1619, 0.3307, 0.5983], ["Si", 0.334, 0.6674, 0.5982], ["Si", 0.3331, 0.1702, 0.5981], ["Si", 0.5008, 0.5004, 0.5881], ["Si", 0.6619, 0.8343, 0.5973], ["Si", 0.4943, 0.9974, 0.5974], ["Si", 0.6706, 0.3329, 0.5983], ["Si", 0.8293, 0.6616, 0.5979], ["Si", 0.8294, 0.1657, 0.5994], ["C", 0.1679, 0.6684, 0.5842], ["C", 0.3305, 0.0021, 0.5837], ["C", 0.1648, 0.1667, 0.5842], ["C", 0.3313, 0.4983, 0.5839], ["C", 0.4967, 0.8323, 0.5832], ["C", 0.5029, 0.3337, 0.5837], ["C", 0.667, 0.6686, 0.583], ["C", 0.8317, 0.0007, 0.5845], ["C", 0.6643, 0.1652, 0.5842], ["C", 0.8325, 0.4993, 0.5834], ["C", 0.9961, 0.8318, 0.5848], ["C", 0.9975, 0.3342, 0.5849], ["Si", 0.1672, 0.6676, 0.543], ["Si", 0.3323, 0.0001, 0.5428], ["Si", 0.1653, 0.1656, 0.543], ["Si", 0.3321, 0.4995, 0.5416], ["Si", 0.4991, 0.8337, 0.5426], ["Si", 0.5008, 0.3323, 0.5416], ["Si", 0.6678, 0.6679, 0.5414], ["Si", 0.8331, 0.0008, 0.5432], ["Si", 0.6669, 0.1664, 0.543], ["Si", 0.8338, 0.4997, 0.5426], ["Si", 0.9994, 0.833, 0.5432], ["Si", 0.9987, 0.3326, 0.5433], ["C", 0.1667, 0.5, 0.5288], ["C", 0.3333, 0.8333, 0.5288], ["C", 0.1667, 1.0, 0.5288], ["C", 0.3333, 0.3333, 0.5288], ["C", 0.5, 0.6667, 0.5288], ["C", 0.5, 0.1667, 0.5288], ["C", 0.6667, 0.5, 0.5288], ["C", 0.8333, 0.8333, 0.5288], ["C", 0.6667, 1.0, 0.5288], ["C", 0.8333, 0.3333, 0.5288], ["C", 0.0, 0.6667, 0.5288], ["C", 0.0, 0.1667, 0.5288], ["Si", 0.1667, 0.5, 0.4875], ["Si", 0.3333, 0.8333, 0.4875], ["Si", 0.1667, 1.0, 0.4875], ["Si", 0.3333, 0.3333, 0.4875], ["Si", 0.5, 0.6667, 0.4875], ["Si", 0.5, 0.1667, 0.4875], ["Si", 0.6667, 0.5, 0.4875], ["Si", 0.8333, 0.8333, 0.4875], ["Si", 0.6667, 1.0, 0.4875], ["Si", 0.8333, 0.3333, 0.4875], ["Si", 0.0, 0.6667, 0.4875], ["Si", 0.0, 0.1667, 0.4875], ["C", 0.1667, 0.6667, 0.4738], ["C", 0.3333, 0.0, 0.4738], ["C", 0.1667, 0.1667, 0.4738], ["C", 0.3333, 0.5, 0.4738], ["C", 0.5, 0.8333, 0.4738], ["C", 0.5, 0.3333, 0.4738], ["C", 0.6667, 0.6667, 0.4738], ["C", 0.8333, 0.0, 0.4738], ["C", 0.6667, 0.1667, 0.4738], ["C", 0.8333, 0.5, 0.4738], ["C", 0.0, 0.8333, 0.4738], ["C", 0.0, 0.3333, 0.4738], ["Si", 0.1667, 0.6667, 0.4326], ["Si", 0.3333, 0.0, 0.4326], ["Si", 0.1667, 0.1667, 0.4326], ["Si", 0.3333, 0.5, 0.4326], ["Si", 0.5, 0.8333, 0.4326], ["Si", 0.5, 0.3333, 0.4326], ["Si", 0.6667, 0.6667, 0.4326], ["Si", 0.8333, 0.0, 0.4326], ["Si", 0.6667, 0.1667, 0.4326], ["Si", 0.8333, 0.5, 0.4326], ["Si", 0.0, 0.8333, 0.4326], ["Si", 0.0, 0.3333, 0.4326], ["C", 1.0, 0.5, 0.419], ["C", 0.1667, 0.8333, 0.419], ["C", 0.0, 0.0, 0.419], ["C", 0.1667, 0.3333, 0.419], ["C", 0.3333, 0.6667, 0.419], ["C", 0.3333, 0.1667, 0.419], ["C", 0.5, 0.5, 0.419], ["C", 0.6667, 0.8333, 0.419], ["C", 0.5, 1.0, 0.419], ["C", 0.6667, 0.3333, 0.419], ["C", 0.8333, 0.6667, 0.419], ["C", 0.8333, 0.1667, 0.419], ["Si", 1.0, 0.5, 0.3778], ["Si", 0.1667, 0.8333, 0.3778], ["Si", 0.0, 0.0, 0.3778], ["Si", 0.1667, 0.3333, 0.3778], ["Si", 0.3333, 0.6667, 0.3778], ["Si", 0.3333, 0.1667, 0.3778], ["Si", 0.5, 0.5, 0.3778], ["Si", 0.6667, 0.8333, 0.3778], ["Si", 0.5, 1.0, 0.3778], ["Si", 0.6667, 0.3333, 0.3778], ["Si", 0.8333, 0.6667, 0.3778], ["Si", 0.8333, 0.1667, 0.3778], ["C", 0.1667, 0.6667, 0.364], ["C", 0.3333, 0.0, 0.364], ["C", 0.1667, 0.1667, 0.364], ["C", 0.3333, 0.5, 0.364], ["C", 0.5, 0.8333, 0.364], ["C", 0.5, 0.3333, 0.364], ["C", 0.6667, 0.6667, 0.364], ["C", 0.8333, 0.0, 0.364], ["C", 0.6667, 0.1667, 0.364], ["C", 0.8333, 0.5, 0.364], ["C", 0.0, 0.8333, 0.364], ["C", 0.0, 0.3333, 0.364], ["H", 0.1667, 0.6667, 0.3407], ["H", 0.3333, 0.0, 0.3407], ["H", 0.1667, 0.1667, 0.3407], ["H", 0.3333, 0.5, 0.3407], ["H", 0.5, 0.8333, 0.3407], ["H", 0.5, 0.3333, 0.3407], ["H", 0.6667, 0.6667, 0.3407], ["H", 0.8333, 0.0, 0.3407], ["H", 0.6667, 0.1667, 0.3407], ["H", 0.8333, 0.5, 0.3407], ["H", 0.0, 0.8333, 0.3407], ["H", 0.0, 0.3333, 0.3407], ["Si", 0.0033, 0.5007, 0.0103], ["Si", 0.1687, 0.8327, 0.9988], ["Si", 0.0017, 0.9982, 0.9996], ["Si", 0.1639, 0.3301, 0.0005], ["Si", 0.3348, 0.662, 0.9977], ["Si", 0.3338, 0.1657, 0.9986], ["Si", 0.5011, 0.4996, 0.9992], ["Si", 0.6684, 0.8359, 0.9972], ["Si", 0.5002, 0.0021, 0.9983], ["Si", 0.6631, 0.3299, 0.001], ["Si", 0.8393, 0.6643, 0.9982], ["Si", 0.8317, 0.1711, 0.9997], ["C", 0.1709, 0.6676, 0.0136], ["C", 0.3338, 0.9997, 0.013], ["C", 0.1677, 0.1652, 0.0134], ["C", 0.3332, 0.4977, 0.0133], ["C", 0.5001, 0.8331, 0.0117], ["C", 0.4991, 0.3326, 0.0136], ["C", 0.6711, 0.6683, 0.0118], ["C", 0.8345, 0.0027, 0.0122], ["C", 0.6652, 0.1655, 0.014], ["C", 0.8331, 0.4973, 0.0142], ["C", 0.0013, 0.8309, 0.0132], ["C", 0.9994, 0.3321, 0.0153], ["Si", 0.1687, 0.668, 0.0556], ["Si", 0.3333, 0.0004, 0.0541], ["Si", 0.1678, 0.1663, 0.0544], ["Si", 0.334, 0.4998, 0.0543], ["Si", 0.5003, 0.8332, 0.0536], ["Si", 0.4988, 0.3323, 0.0545], ["Si", 0.6679, 0.6679, 0.0537], ["Si", 0.8327, 0.9999, 0.0539], ["Si", 0.6654, 0.1653, 0.0548], ["Si", 0.8322, 0.4995, 0.056], ["Si", 0.0, 0.8334, 0.0543], ["Si", 0.9997, 0.3322, 0.0564], ["C", 0.1667, 0.5, 0.0685], ["C", 0.3333, 0.8333, 0.0685], ["C", 0.1667, 1.0, 0.0685], ["C", 0.3333, 0.3333, 0.0685], ["C", 0.5, 0.6667, 0.0685], ["C", 0.5, 0.1667, 0.0685], ["C", 0.6667, 0.5, 0.0685], ["C", 0.8333, 0.8333, 0.0685], ["C", 0.6667, 1.0, 0.0685], ["C", 0.8333, 0.3333, 0.0685], ["C", 0.0, 0.6667, 0.0685], ["C", 0.0, 0.1667, 0.0685], ["Si", 0.1667, 0.5, 0.1097], ["Si", 0.3333, 0.8333, 0.1097], ["Si", 0.1667, 1.0, 0.1097], ["Si", 0.3333, 0.3333, 0.1097], ["Si", 0.5, 0.6667, 0.1097], ["Si", 0.5, 0.1667, 0.1097], ["Si", 0.6667, 0.5, 0.1097], ["Si", 0.8333, 0.8333, 0.1097], ["Si", 0.6667, 1.0, 0.1097], ["Si", 0.8333, 0.3333, 0.1097], ["Si", 0.0, 0.6667, 0.1097], ["Si", 0.0, 0.1667, 0.1097], ["C", 0.1667, 0.6667, 0.1235], ["C", 0.3333, 0.0, 0.1235], ["C", 0.1667, 0.1667, 0.1235], ["C", 0.3333, 0.5, 0.1235], ["C", 0.5, 0.8333, 0.1235], ["C", 0.5, 0.3333, 0.1235], ["C", 0.6667, 0.6667, 0.1235], ["C", 0.8333, 0.0, 0.1235], ["C", 0.6667, 0.1667, 0.1235], ["C", 0.8333, 0.5, 0.1235], ["C", 0.0, 0.8333, 0.1235], ["C", 0.0, 0.3333, 0.1235], ["Si", 0.1667, 0.6667, 0.1646], ["Si", 0.3333, 0.0, 0.1646], ["Si", 0.1667, 0.1667, 0.1646], ["Si", 0.3333, 0.5, 0.1646], ["Si", 0.5, 0.8333, 0.1646], ["Si", 0.5, 0.3333, 0.1646], ["Si", 0.6667, 0.6667, 0.1646], ["Si", 0.8333, 0.0, 0.1646], ["Si", 0.6667, 0.1667, 0.1646], ["Si", 0.8333, 0.5, 0.1646], ["Si", 0.0, 0.8333, 0.1646], ["Si", 0.0, 0.3333, 0.1646], ["C", 1.0, 0.5, 0.1782], ["C", 0.1667, 0.8333, 0.1782], ["C", 0.0, 0.0, 0.1782], ["C", 0.1667, 0.3333, 0.1782], ["C", 0.3333, 0.6667, 0.1782], ["C", 0.3333, 0.1667, 0.1782], ["C", 0.5, 0.5, 0.1782], ["C", 0.6667, 0.8333, 0.1782], ["C", 0.5, 1.0, 0.1782], ["C", 0.6667, 0.3333, 0.1782], ["C", 0.8333, 0.6667, 0.1782], ["C", 0.8333, 0.1667, 0.1782], ["Si", 1.0, 0.5, 0.2195], ["Si", 0.1667, 0.8333, 0.2195], ["Si", 0.0, 0.0, 0.2195], ["Si", 0.1667, 0.3333, 0.2195], ["Si", 0.3333, 0.6667, 0.2195], ["Si", 0.3333, 0.1667, 0.2195], ["Si", 0.5, 0.5, 0.2195], ["Si", 0.6667, 0.8333, 0.2195], ["Si", 0.5, 1.0, 0.2195], ["Si", 0.6667, 0.3333, 0.2195], ["Si", 0.8333, 0.6667, 0.2195], ["Si", 0.8333, 0.1667, 0.2195], ["C", 0.1667, 0.6667, 0.2332], ["C", 0.3333, 0.0, 0.2332], ["C", 0.1667, 0.1667, 0.2332], ["C", 0.3333, 0.5, 0.2332], ["C", 0.5, 0.8333, 0.2332], ["C", 0.5, 0.3333, 0.2332], ["C", 0.6667, 0.6667, 0.2332], ["C", 0.8333, 0.0, 0.2332], ["C", 0.6667, 0.1667, 0.2332], ["C", 0.8333, 0.5, 0.2332], ["C", 0.0, 0.8333, 0.2332], ["C", 0.0, 0.3333, 0.2332], ["H", 0.1667, 0.6667, 0.2566], ["H", 0.3333, 0.0, 0.2566], ["H", 0.1667, 0.1667, 0.2566], ["H", 0.3333, 0.5, 0.2566], ["H", 0.5, 0.8333, 0.2566], ["H", 0.5, 0.3333, 0.2566], ["H", 0.6667, 0.6667, 0.2566], ["H", 0.8333, 0.0, 0.2566], ["H", 0.6667, 0.1667, 0.2566], ["H", 0.8333, 0.5, 0.2566], ["H", 0.0, 0.8333, 0.2566], ["H", 0.0, 0.3333, 0.2566], ["O", 0.9465, 0.6872, 0.6854], ["Pr", 0.6248, 0.3754, 0.8686], ["Pr", 0.1911, 0.2338, 0.8592], ["O", 0.5068, 0.0208, 0.9627], ["O", 0.2195, 0.7106, 0.7404], ["O", 0.6513, 0.8177, 0.632], ["Pr", 0.2701, 0.6723, 0.7935], ["O", 0.3336, 0.9331, 0.6907], ["O", 0.2614, 0.5097, 0.8324], ["Zr", 0.5207, 0.2029, 0.9342], ["O", 0.176, 0.0127, 0.8511], ["O", 0.9976, 0.5228, 0.6333], ["O", 0.6815, 0.3358, 0.634], ["O", 0.1409, 0.1777, 0.9075], ["Pr", 0.0275, 0.2714, 0.7958], ["O", 0.4777, 0.333, 0.9112], ["O", 0.7743, 0.0522, 0.7894], ["Zr", 0.8363, 0.4929, 0.6645], ["Pr", 0.583, 0.1177, 0.7879], ["O", 0.9924, 0.9834, 0.6956], ["Pr", 0.0019, 0.2114, 0.6719], ["O", 0.6236, 0.3537, 0.7887], ["Pr", 0.103, 0.5535, 0.8643], ["O", 0.6666, 0.3341, 0.9655], ["O", 0.542, 0.9392, 0.7389], ["O", 0.0753, 0.4392, 0.9086], ["O", 0.4332, 0.3923, 0.8483], ["O", 0.9251, 0.8154, 0.7899], ["Pr", 0.4435, 0.4453, 0.7965], ["Zr", 0.344, 0.933, 0.7352], ["O", 0.8744, 0.5246, 0.8502], ["O", 0.2107, 0.2069, 0.7973], ["O", 0.9984, 0.0045, 0.6347], ["O", 0.2524, 0.4572, 0.7628], ["O", 0.4972, 0.4429, 0.7437], ["O", 0.7149, 0.2925, 0.9087], ["O", 0.7642, 0.0556, 0.6938], ["O", 0.3288, 0.6523, 0.9625], ["O", 0.3486, 0.1952, 0.633], ["O", 0.5207, 0.089, 0.8424], ["Pr", 0.8467, 0.5561, 0.7992], ["Pr", 0.9088, 0.0801, 0.9305], ["O", 0.1728, 0.8213, 0.9639], ["Pr", 0.1468, 0.9525, 0.9281], ["O", 0.2871, 0.5547, 0.6951], ["Pr", 0.6905, 0.6678, 0.9311], ["Pr", 0.6166, 0.1237, 0.668], ["O", 0.7312, 0.8717, 0.84], ["O", 0.6678, 0.3594, 0.6931], ["O", 0.6922, 0.9775, 0.9034], ["O", 0.1784, 0.7752, 0.8291], ["Pr", 0.3027, 0.4103, 0.9311], ["O", 0.8232, 0.1645, 0.6351], ["Pr", 0.1925, 0.6804, 0.6678], ["Pr", 0.9377, 0.8026, 0.7319], ["O", 0.5013, 0.4997, 0.964], ["Pr", 0.1971, 0.026, 0.6661], ["O", 0.8409, 0.2031, 0.9646], ["Pr", 0.4596, 0.8352, 0.9268], ["Pr", 0.9223, 0.7764, 0.8642], ["O", 0.8443, 0.5479, 0.7458], ["Pr", 0.7959, 0.8116, 0.6661], ["Zr", 0.7724, 0.0569, 0.7374], ["Pr", 0.1713, 0.968, 0.7993], ["O", 0.0042, 0.9911, 0.9644], ["O", 0.1663, 0.8387, 0.6335], ["O", 0.9971, 0.2113, 0.74], ["O", 0.9713, 0.2296, 0.846], ["O", 0.849, 0.6388, 0.9632], ["O", 0.4595, 0.1616, 0.7422], ["O", 0.6733, 0.6246, 0.815], ["Pr", 0.5126, 0.6493, 0.8592], ["O", 0.3319, 0.6481, 0.6335], ["O", 0.3903, 0.0208, 0.9056], ["Zr", 0.3149, 0.9225, 0.8636], ["O", 0.4837, 0.989, 0.6322], ["O", 0.6722, 0.8443, 0.9612], ["O", 0.1669, 0.3383, 0.6336], ["O", 0.4685, 0.6306, 0.9085], ["Zr", 0.64, 0.3657, 0.737], ["Pr", 0.7272, 0.0694, 0.859], ["O", 0.1226, 0.7768, 0.8883], ["O", 0.9619, 0.4203, 0.6852], ["O", 0.387, 0.7849, 0.8704], ["O", 0.911, 0.8668, 0.9087], ["O", 0.1692, 0.9735, 0.7451], ["O", 0.2504, 0.2611, 0.6882], ["O", 0.5116, 0.7085, 0.787], ["O", 0.0186, 0.4818, 0.7885], ["O", 0.5929, 0.6445, 0.6914], ["Pr", 0.3932, 0.4794, 0.662], ["O", 0.3408, 0.1665, 0.9624], ["Zr", 0.7287, 0.8242, 0.7959], ["Pr", 0.9048, 0.4269, 0.9404], ["Pr", 0.0257, 0.4611, 0.7352], ["O", 0.6968, 0.6097, 0.8816], ["O", 0.8054, 0.6413, 0.6333], ["O", 0.1328, 0.3188, 0.9661], ["Pr", 0.2446, 0.238, 0.7373], ["Pr", 0.471, 0.6613, 0.7316], ["O", 0.7546, 0.2439, 0.7463], ["O", 0.7534, 0.8527, 0.7477], ["O", 0.354, 0.9274, 0.7826]]}, "definitions": "The barrier for holes is the channel's valence edge less the insulator's, and that for electrons is the insulator's conduction edge less the channel's. By our own rule, the glass's valence edge passes over one filled level for every 20 anions, which in oxides usually puts it 0.2 to 0.7 eV under the highest, and with nitrogen can put it further. Its conduction edge passes over up to as many empty levels that are spread over fewer than ten atoms.", "notes_on_the_results": {"caveats": ["Half or more of this design's stacks partly crystallised, so its mean barriers aren't those of a wholly amorphous insulator."]}, "run_times": ["r²SCAN and HSE06 on the channel's crystal in our DFT code (8 atoms): 8 s on 16 vCPUs (Intel Xeon).", "melt, quench and vibrations of the glass with PET-MAD, 6 runs (91 atoms): 1,418 to 2,698 s each on 4 vCPUs (AMD EPYC).", "r²SCAN relaxation of the glass in our DFT code, 6 runs (91 atoms): 192 to 502 s each on 16 vCPUs (AMD EPYC, Intel Xeon).", "levels of the glass in our DFT code, once with HSE06 and twice with dielectric-dependent PBE0, 6 runs (91 atoms): 203 to 387 s each on 16 vCPUs (AMD EPYC, Intel Xeon).", "melt and quench of the insulator on the channel with PET-MAD, 10 runs (271 atoms): 1,052 to 3,157 s each on 16 vCPUs (AMD EPYC).", "r²SCAN relaxation of the stack in our DFT code, 10 runs (367 atoms): 281 to 550 s each on 16 vCPUs (AMD EPYC, Intel Xeon)."]}